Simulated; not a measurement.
{"formula": "CaYGa2", "space_group": "Amm2", "property": "optical response and colour of a metal", "method": {"name": "r²SCAN", "program": "dft", "known_error": "In our tests on 21 metals, its reflectance near 633 nm missed the measured one by 4 percentage points in the median, but by 19 to 28 in copper, TiN and AuAl₂, and in an earlier test by 38 in VN."}, "notes": ["The spectrum is that of independent particles, without local fields or spin–orbit coupling. The free electrons' damping isn't calculated, but taken as 0.1 eV. The transitions between bands are smeared by 0.1 eV, and their lifetimes, which would smooth peaks and dips, are left out.", "A reflectance is a flat surface's at normal incidence, and the colour is that of its mirror reflection in daylight. They and ε are means over polarisations. The film is free-standing and has that mean ε, and the sunlight is AM1.5G. The sphere is far smaller than the wavelength, and a value for a range is a mean over photon energy. The dip is the lowest clear local minimum from 390 to 750 nm, and its place is only rough.", "The lowest plasmon is taken as the first energy at which ε₁ rises through zero with an ε₂ under 2, or under 5 if that zero is sharp. The strongest peak of energy loss can lie far higher. Over 8 eV ε₁ often grazes zero, so the plasmon can be many eV wide, and another zero could have counted. Its energy hasn't been tested against measurement."], "values": {"unscreened_plasma_energy_of_free_electrons_eV": 2.56, "least_unscreened_plasma_energy_over_polarisations_eV": 1.19, "polarisation_of_plasmon_and_onset": "along b", "lowest_plasmon_eV": 12.84, "interband_onset_eV": null, "reflectance_percent": {"450 nm": 46, "550 nm": 48, "633 nm": 47, "650 nm": 46}, "permittivity_at_633_nm": {"ε1": 2.6, "ε2": 14}, "dip_in_reflectance": {"wavelength_nm": 670, "reflectance_percent": 46}, "interband_ε2": {"0.5 eV": 34, "0.75 eV": 24, "1 eV": 23, "1.25 eV": 27, "1.5 eV": 23, "2 eV": 15, "3 eV": 8.3, "5 eV": 8.7}, "colour_CIELAB": {"L*": 75, "a*": 0, "b*": 2, "C*": 2}, "sunlight_absorbed_by_an_opaque_piece_percent": 49, "daylight_through_a_10_nm_film_percent": 30, "width_of_hyperbolic_range_eV": 0.04, "absorption_of_a_small_sphere_in_water_um2_per_um3": {"400 to 700 nm": 21, "700 to 1350 nm": 6.7}, "mean_interband_ε2_from_800_to_2500_nm": 26}, "structure": {"cell": {"a": 4.156, "b": 4.341, "c": 11.03}, "sites": [["Ca", "2a", 0, 0, 0], ["Y", "2b", 0.5, 0, 0.2785], ["Ga", "2a", 0, 0, 0.7152], ["Ga", "2b", 0.5, 0, 0.5728]], "relaxed_in": "r²SCAN", "starting_structure": "a calculated one from the Open Quantum Materials Database"}, "ground_state": {"method": "r²SCAN", "program": "dft", "energy_above_hull_meV_per_atom": 23, "magnetic_order": "none"}, "notes_on_the_results": {"notes": ["The free electrons' plasma energy is 2.56 eV (2.4 along a, 3.5 along b and 1.2 along c). The plasmon is given for light polarised along b, where the crystal conducts best. That polarisation's ε₁ first rises through zero at 1.55 eV, but with an ε₂ of 9.9 that is too damped to count as a plasmon. The lowest zero that is sharp, or has little loss, is the plasmon at 12.84 eV.", "Up to 8 eV, the mean ε₂ of the transitions between bands has local peaks of 34 at 0.5 eV, 27 at 1.3 eV and 8.6 at 5.0 eV. For light polarised along b, the ε₂ of the transitions between bands is already over 1 at 0.3 eV, the lowest energy that is looked at, so no onset is given. A clear window, in which it stays under 1 just above the plasmon, is looked for only where the plasmon lies under 5 eV.", "At 633 nm, by axis, ε is −4.1 + 15i along a, 7.8 + 12i along b and 4.1 + 16i along c. Depending on the polarisation, it reflects 55% along a, 39% along b and 47% along c, a contrast of 16 points.", "The absorption of a small sphere of it in water has no strong, clear peak between 0.5 and 5 eV, but rises to 53 μm² per μm³ by 5 eV. The sphere's plasmon needs ε₁ near −3.5 and a small ε₂.", "From 0.3 eV, the lowest energy that is looked at, to 2.33 eV, ε₁ is negative for one polarisation and positive for another, and that is the widest of several such stretches. But to count as hyperbolic it has to be larger in size than ε₂ in both, and no such range is 0.05 eV wide. Within that stretch it comes nearest at 0.30 eV, where ε is −7.3 + 65i along a, −74 + 53i along b and 24 + 9.1i along c."]}, "run_times": {"this_property": ["r²SCAN single point with independent-particle optics (4 atoms, 576 k-points, 288-point k-mesh for the optics, 63 bands, k·p interpolation between the k-points): 53 s on 4 vCPUs (AMD EPYC)."]}}